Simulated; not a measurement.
{"formula": "CaFeGe2O6", "space_group": "C2/c", "property": "refractive index and optical absorption", "method": {"name": "r²SCAN+U by independent particles, moved to HSE06's gap, without excitons, local fields, phonons or spin–orbit coupling", "program": "dft", "known_error": "We have no test on magnets, and in our tests on 54 other crystals with direct gaps over 1.2 eV, it missed the refractive index measured below the gap by 3% on average."}, "notes": ["Those differ slightly, which adds to the error of any difference between the runs, and can by itself fail a check.", "In a magnet one shift for all transitions is crude, and those within an ion's own shell, which colour many such crystals, are missing.", "The onsets share the error of HSE06's gap. In our tests on 44 magnetic insulators of 3d metals, HSE06 missed the measured gap, mostly an edge of absorption, by 0.7 eV on average, and was usually too wide.", "The remaining notes are on the crystal's structure and ground state.", "In our tests on oxides, the gap in r²SCAN with a U missed measured ones by 0.5 eV on average, and was about as often too wide as too narrow.", "r²SCAN+U can choose the wrong magnetic order, or give one to a crystal that really has none."], "structure": {"cell": {"a": 10.187, "b": 9.055, "c": 5.433, "beta": 103.82}, "sites": [["Ca", "4e", 0, 0.1948, 0.25], ["Fe", "4e", 0, 0.588, 0.25], ["Ge", "8f", 0.2139, 0.0985, 0.7713], ["O", "8f", 0.1116, 0.4053, 0.142], ["O", "8f", 0.1324, 0.2581, 0.6521], ["O", "8f", 0.1427, 0.0332, 0.0232]], "relaxed_in": "r²SCAN+U (U = 2.5 eV on Fe)", "starting_structure": "a calculated one from the Materials Project"}, "values": {"refractive_index_at_long_wavelengths": 1.86, "electronic_permittivity": 3.45, "refractive_index_at_589_nm": 1.9, "refractive_index_at_589_nm_by_polarisation": {"at 20° from c": 1.87, "along b": 1.88, "at 34° from a": 1.94}, "birefringence_at_long_wavelengths": 0.056, "birefringence_at_589_nm": 0.066, "abbe_number": null, "onset_of_direct_absorption_at_1_per_μm_eV": 3.69, "onset_above_band_gap_eV": 1.7, "onset_of_direct_absorption_at_10_per_μm_eV": 5.08, "direct_absorption_at_589_nm_per_μm": 0, "efficiency_of_an_ideal_solar_cell_0.5_μm_thick_by_direct_absorption_percent": 2.8}, "ground_state": {"method": "r²SCAN+U", "program": "dft", "energy_above_hull_meV_per_atom": 6, "magnetic_order": "antiferromagnetic"}, "notes_on_the_results": {"notes": ["Every transition is moved up by 0.50 eV, which makes the least direct gap 1.99 eV, as in HSE06. That is also its band gap, to within 0.02 eV.", "The transition across r²SCAN+U's least direct gap is forbidden or nearly so: its Kane energy 2|p|²/m is under 0.01 eV. The first transition at that point whose mean Kane energy is 1 eV or more lies 2.69 eV higher.", "Direct absorption that is under 1 per μm, but can still matter in a thick piece, begins at the least direct gap of 1.99 eV.", "Some polarisation reaches 1 per μm at 3.38 eV, and at 4.06 eV all of them do, a spread of 0.68 eV. The first polarisation lies at 38° from a and the last at 11° from a, 48° apart.", "The mean index rises by 0.0316 from 656 to 486 nm, for an Abbe number of 28.4, which doesn't count, since the crystal absorbs at or near those wavelengths.", "Sunlight (AM1.5G) offers 15.0 mA/cm² above the band gap of 1.98 eV, of which a film 500 nm thick on a mirror, with no reflection at its front, absorbs 1.8. With only the radiative loss of a perfect absorber with that gap, a film's efficiency would be 2.8%.", "The remaining notes are on the crystal's structure and ground state.", "The crystal's relaxation began in space group P-1 with 20 atoms in the primitive cell, and ended within 0.03 Å of the higher symmetry of space group C2/c."]}, "run_times": {"this_property": ["HSE06 single point with band energies (40 atoms, 16 k-points, bands at 4 k-points, spin-polarised): 63 s on 32 vCPUs (AMD EPYC).", "PBEsol+U single point, 2 runs (40 atoms, 6 k-points, spin-polarised): 9 to 13 s each on 16 vCPUs (AMD EPYC).", "PBEsol+U search for the lowest filling of the orbitals (40 atoms, 6 k-points, spin-polarised, light settings): 8 s on one H100 GPU.", "HSE06 single point with band energies (40 atoms, 16 k-points, bands at 4 k-points, spin-polarised): 12 min on 32 vCPUs (AMD EPYC).", "r²SCAN+U single point with independent-particle optics (40 atoms, 96 k-points, 329 bands, k·p interpolation between the k-points, spin-polarised): 5.4 min on 16 vCPUs (AMD EPYC).", "r²SCAN+U single point with independent-particle optics (40 atoms, 96 k-points, 1 k-point for the optics, 90 empty bands, spin-polarised): 5.2 min on 16 vCPUs (AMD EPYC).", "Together these used 9.7 vCPU-hours and 8 s of an H100."]}}